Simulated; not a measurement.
{"formula": "YAu2Cd", "space_group": "Fm-3m", "property": "Mössbauer parameters", "of": {"nucleus": "197Au"}, "method": {"name": "r²SCAN", "program": "dft", "known_error": "In our tests on ten salts, and no alloy, its splittings missed the measured ones by 0.4 mm/s on average, and by as much where they were small."}, "notes": ["The parameters are for atoms at rest. They are calculated with harder PAW data than usual. Velocities are for the γ ray of 77.3 keV.", "The line was fitted to shifts from −1.47 to +2.45 mm/s, so one outside that range may be further off.", "The values leave out spin–orbit coupling."], "values": {"sites": {"Au": {"isomer_shift_mm_per_s": null, "quadrupole_splitting_mm_per_s": 0}}}, "structure": {"cell": {"a": 6.927}, "sites": [["Y", "4a", 0, 0, 0], ["Au", "8c", 0.25, 0.25, 0.25], ["Cd", "4b", 0.5, 0.5, 0.5]], "relaxed_in": "r²SCAN", "starting_structure": "a calculated one from the Materials Project"}, "ground_state": {"method": "r²SCAN", "program": "dft", "energy_above_hull_meV_per_atom": 0, "magnetic_order": "none"}, "notes_on_the_results": {"notes": ["At Au the isomer shift comes out as +5.26 mm/s.", "By Löwdin's projections, Au's d orbitals hold 9.69 electrons. These counts move charge from anions to cations, so they compare only between sites with like neighbours, and to about 0.03 electron.", "The isomer shift is against a source in Pt, from the density at the nucleus by a straight line that is fitted to the measured shifts of 12 sites. It misses those by nearly a fifth of their range, so the shift isn't given as a value."]}, "run_times": {"this_property": ["r²SCAN single point with electric field gradients, 2 runs (4 atoms, 800 eV cutoff): 32 s (17×17×17 k-mesh) and 72 s (23×23×23 k-mesh) on 4 vCPUs (Intel Xeon).", "r²SCAN single point (4 atoms, 14×14×14 k-mesh): 15 s on 4 vCPUs (Intel Xeon).", "Together these used 7.9 vCPU-minutes."]}}